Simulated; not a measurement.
{"material": "amorphous Zr₅₀La₃₄Ge₁₆ oxide", "family": "optical oxide films and glasses", "design": {"base": "Zr", "second": "La", "second_percent": 34, "third": "Ge", "third_percent": 16, "fourth": null, "fourth_percent": 0}, "nominal_atomic_percent": {"Ge": 5.65, "La": 12.01, "O": 64.66, "Zr": 17.67}, "method": "One cell of this glass, which learned potentials quenched from the melt and DFT then relaxed. One cell's values scatter about the glass's. Springs kept the hot anions from pairing. So fast a quench leaves more disorder than a real glass has, and the composition may really crystallise or unmix. VASP then calculated the cells in r²SCAN+rVV10 at one k-point, without spin. A cell counts as relaxed if no force is over 0.15 eV/Å. A learned potential proposes how the ions follow a strain or a field, and directions in which it slides are pinned. That can leave one cell's modulus a fifth too high. The moduli are Voigt's averages, an upper bound. Neighbours are counted within 1.32 times the cation's usual distance to its three nearest anions, and their means are over the cations. The mean bond length averages each kind of bond's median. The formation energy is from the elements' crystals and molecules, whose runs had their own cutoff and k-meshes, with no correction. The electrons' responses are plain r²SCAN's. The spectrum is of independent electrons on a finer mesh, with the empty bands raised by HSE06's shift. Tauc's line is fitted where α is 30,000 to 200,000 per cm, and no gap is given where it ends well below the cells' lowest transitions. The index is at 633 nm, from ε∞ in a finite field, with that spectrum's dispersion.", "check_against_measurements": {"summary": "Against measurements on dense films and bulk glasses of oxides and oxynitrides, this method's mean error, and its root-mean-square error in a change, were: density 1% low and 5% (45 cases); Young's modulus 18% low and 21% (29 cases); index 1% high and 3% (34 cases); dielectric constant κ 3% low and 37% (76 cases); Tauc gap 13% low and 23% (31 cases, and 1 with no value). Over amorphous materials of all sorts, they were 1% high and 2% for 50 bond lengths, and 1% high and 13% for 53 coordination numbers. No formation energy or thermal conductivity was compared.", "properties": {"density": {"bar": "met", "least_change_taken_as_resolved": "12%"}, "Young's modulus": {"bar": "missed, with an error in a change of 21% (23% among films), against a bar of 11% and 64% for predicting no change", "least_change_taken_as_resolved": "26%"}, "refractive index": {"bar": "missed, with an error in a change of 4.1% among films, against a bar of 3.5% and 19% for predicting no change", "least_change_taken_as_resolved": "7%"}, "dielectric constant κ": {"bar": "missed, with an error in a change of 37% (45% among films), against a bar of 15% and 90% for predicting no change", "least_change_taken_as_resolved": "57%"}, "Tauc gap": {"bar": "missed, with an error in a change of 23%, against a bar of 9% and 39% for predicting no change", "least_change_taken_as_resolved": "26%"}, "mean bond length": {"bar": "missed, with an error in a change of 2.7% among films, against a bar of 2% and 22% for predicting no change", "least_change_taken_as_resolved": "4%"}, "mean coordination number": {"bar": "missed, with an error in a change of 13% (15% among films), against a bar of 10% and 69% for predicting no change", "least_change_taken_as_resolved": "17%"}}}, "known_limit": "In the comparison with measurements, five of nine films with much La or Zr had a calculated κ of 1.6 to 1.8 times the measured one, though two of LaLuO₃ had a third too little. So a rise in κ that comes from adding either may not be real.", "atoms_in_the_cell": {"Ge": 6, "La": 12, "O": 66, "Zr": 18}, "density_g_per_cm3": 5.672, "youngs_modulus_gpa": 108.38, "mean_coordination": 6.389, "mean_bond_length_angstrom": 2.253, "formation_energy_ev_per_atom": -3.402, "static_dielectric_constant": 21.318, "refractive_index": 2.073, "tauc_gap_ev": 5.17, "bulk_modulus_gpa": 101.25, "shear_modulus_gpa": 41.004, "electronic_dielectric_constant": 4.166, "hse06_gap_between_levels_at_gamma_ev": 5.208, "failures": [], "structure_from_the_learned_potential": {"cubic_cell_side_angstrom": 11.214, "positions_angstrom": {"Ge": [[4.817, 8.634, 3.816], [2.497, 9.531, 10.085], [3.72, 7.267, 8.132], [0.136, 2.481, 9.756], [5.424, 5.378, 4.526], [8.375, 9.729, 9.284]], "La": [[6.815, 8.384, 6.574], [8.14, 3.259, 10.172], [5.784, 11.021, 11.053], [8.281, 3.586, 5.736], [2.187, 6.282, 4.764], [8.246, 9.485, 2.173], [3.151, 1.904, 9.517], [10.514, 11.146, 11.192], [4.897, 3.732, 1.32], [3.734, 2.689, 5.437], [0.32, 8.759, 7.841], [1.141, 8.249, 1.799]], "O": [[10.524, 7.163, 9.269], [0.336, 7.264, 3.764], [1.662, 5.436, 8.695], [8.43, 1.052, 6.601], [5.433, 0.85, 6.055], [6.84, 6.244, 7.943], [11.067, 1.028, 5.028], [6.882, 0.251, 2.08], [1.115, 2.762, 8.33], [10.166, 8.705, 1.006], [2.098, 9.346, 6.135], [3.527, 6.273, 6.736], [2.649, 0.629, 6.014], [3.965, 4.809, 3.757], [9.738, 2.363, 0.863], [9.744, 3.205, 3.291], [3.098, 3.945, 10.98], [6.068, 4.448, 10.026], [0.231, 6.154, 0.69], [3.518, 9.703, 0.302], [4.079, 3.165, 7.808], [7.007, 2.918, 1.152], [1.753, 10.363, 2.955], [7.6, 10.087, 4.617], [0.25, 6.499, 6.392], [6.712, 4.833, 3.447], [6.023, 8.232, 2.53], [8.742, 5.933, 5.894], [4.0, 1.346, 0.683], [6.809, 1.363, 9.777], [9.281, 8.184, 6.91], [3.42, 7.858, 3.076], [5.708, 4.377, 5.913], [8.11, 10.351, 10.927], [10.609, 9.67, 5.184], [7.036, 3.171, 7.8], [9.051, 5.378, 1.465], [7.628, 1.647, 4.24], [0.942, 9.463, 10.812], [9.851, 1.69, 9.505], [7.233, 10.289, 8.078], [0.925, 4.248, 2.793], [4.674, 8.692, 7.719], [10.531, 3.557, 5.835], [9.872, 4.529, 8.114], [5.669, 6.059, 0.986], [0.174, 3.976, 10.729], [8.565, 7.461, 3.558], [5.59, 8.399, 10.71], [1.756, 4.028, 5.562], [5.034, 9.664, 5.25], [9.493, 0.175, 2.802], [4.574, 10.342, 2.923], [2.04, 1.701, 3.628], [4.551, 6.232, 9.27], [7.981, 8.024, 9.258], [1.121, 1.336, 10.7], [10.041, 10.115, 9.023], [8.444, 5.681, 10.046], [2.807, 6.877, 0.555], [7.822, 7.478, 0.649], [2.414, 7.975, 9.139], [2.406, 10.612, 8.706], [4.695, 1.716, 3.4], [5.503, 7.123, 4.83], [4.769, 0.325, 8.522]], "Zr": [[10.647, 4.151, 1.525], [3.821, 10.525, 6.991], [4.504, 7.782, 1.021], [1.249, 10.759, 4.866], [9.213, 0.118, 5.018], [3.243, 0.599, 2.4], [6.678, 1.104, 7.777], [9.731, 6.987, 11.129], [6.024, 0.254, 4.107], [0.507, 4.512, 7.274], [6.562, 6.62, 10.173], [5.444, 4.563, 8.083], [0.399, 2.933, 4.287], [9.005, 6.342, 8.039], [7.489, 6.328, 2.297], [1.846, 5.417, 10.607], [8.325, 1.875, 2.298], [9.992, 7.382, 5.09]]}}, "structure_relaxed_by_dft": {"cubic_cell_side_angstrom": 11.201, "positions_angstrom": {"Ge": [[4.8, 8.622, 3.821], [2.494, 9.523, 10.075], [3.682, 7.245, 8.108], [0.134, 2.476, 9.744], [5.427, 5.371, 4.516], [8.368, 9.717, 9.277]], "La": [[6.806, 8.372, 6.577], [8.146, 3.267, 10.162], [5.787, 11.007, 11.028], [8.272, 3.596, 5.719], [2.161, 6.237, 4.726], [8.226, 9.465, 2.165], [3.152, 1.898, 9.525], [10.497, 11.139, 0.008], [4.894, 3.711, 1.325], [3.738, 2.681, 5.426], [0.311, 8.765, 7.828], [1.145, 8.255, 1.797]], "O": [[10.528, 7.151, 9.26], [0.329, 7.289, 3.766], [1.695, 5.431, 8.665], [8.416, 1.042, 6.604], [5.423, 0.861, 6.048], [6.838, 6.246, 7.931], [11.046, 1.017, 5.018], [6.86, 0.25, 2.077], [1.121, 2.748, 8.319], [10.158, 8.691, 1.01], [2.099, 9.334, 6.128], [3.491, 6.278, 6.686], [2.64, 0.631, 5.994], [3.972, 4.793, 3.738], [9.738, 2.363, 0.858], [9.745, 3.198, 3.281], [3.094, 3.951, 10.969], [6.058, 4.445, 10.019], [0.239, 6.145, 0.691], [3.522, 9.696, 0.306], [4.103, 3.133, 7.801], [7.008, 2.916, 1.152], [1.737, 10.35, 2.93], [7.595, 10.069, 4.604], [0.223, 6.483, 6.392], [6.735, 4.81, 3.463], [6.013, 8.232, 2.528], [8.717, 5.939, 5.883], [4.017, 1.352, 0.661], [6.797, 1.378, 9.769], [9.252, 8.183, 6.915], [3.403, 7.829, 3.08], [5.696, 4.369, 5.909], [8.104, 10.339, 10.925], [10.595, 9.656, 5.21], [7.053, 3.179, 7.787], [9.049, 5.37, 1.461], [7.633, 1.639, 4.236], [0.941, 9.475, 10.818], [9.832, 1.684, 9.484], [7.209, 10.286, 8.084], [0.929, 4.289, 2.832], [4.644, 8.676, 7.713], [10.515, 3.544, 5.835], [9.872, 4.515, 8.121], [5.661, 6.049, 0.994], [0.179, 3.978, 10.715], [8.554, 7.451, 3.551], [5.59, 8.383, 10.695], [1.759, 4.0, 5.574], [5.03, 9.659, 5.255], [9.494, 0.165, 2.758], [4.553, 10.322, 2.933], [2.019, 1.699, 3.594], [4.539, 6.21, 9.237], [7.982, 8.011, 9.25], [1.117, 1.335, 10.706], [10.035, 10.115, 9.02], [8.441, 5.677, 10.034], [2.801, 6.882, 0.554], [7.811, 7.467, 0.648], [2.392, 7.958, 9.142], [2.396, 10.599, 8.688], [4.681, 1.709, 3.388], [5.497, 7.117, 4.825], [4.763, 0.315, 8.53]], "Zr": [[10.651, 4.159, 1.531], [3.813, 10.511, 6.98], [4.5, 7.771, 1.024], [1.25, 10.739, 4.856], [9.199, 0.116, 5.027], [3.229, 0.597, 2.377], [6.661, 1.121, 7.77], [9.726, 6.983, 11.12], [6.013, 0.254, 4.099], [0.518, 4.504, 7.272], [6.551, 6.612, 10.154], [5.45, 4.555, 8.068], [0.403, 2.926, 4.291], [9.009, 6.328, 8.03], [7.482, 6.312, 2.289], [1.855, 5.431, 10.586], [8.323, 1.868, 2.291], [9.974, 7.4, 5.078]]}}, "run_times": ["melt and quench on the learned potential PET-MAD-S 1.6 (with VASP's single points, to correct its pressure), 6 runs (99 to 102 atoms): 5,874 to 9,564 s each on 4 vCPUs (AMD EPYC, Intel Xeon).", "r²SCAN+rVV10 relaxation in VASP, 6 runs (99 to 102 atoms): 612 to 2,070 s each on 16 vCPUs (AMD EPYC, Intel Xeon).", "r²SCAN response to a field in VASP, 4 runs (99 to 102 atoms): 3,544 to 5,866 s each on 16 vCPUs (AMD EPYC).", "r²SCAN+rVV10 force constants in VASP, 4 runs (99 to 102 atoms): 1,568 to 2,455 s each on 16 vCPUs (AMD EPYC, Intel Xeon).", "r²SCAN+rVV10 elastic constants in VASP, 6 runs (99 to 102 atoms): 2,289 to 7,631 s each on 16 vCPUs (AMD EPYC).", "HSE06 levels in VASP, 4 runs (99 to 102 atoms): 331 to 592 s each on 16 vCPUs (AMD EPYC, Intel Xeon).", "r²SCAN optical spectrum in VASP, 4 runs (99 to 102 atoms): 882 to 1,525 s each on 16 vCPUs (AMD EPYC, Intel Xeon)."]}